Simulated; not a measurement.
{"formula": "Cu2Fe3PdO8", "space_group": "R-3m", "property": "magnetic ordering temperature, exchange couplings and magnons", "method": {"name": "r²SCAN linear response, with a classical Monte Carlo", "program": "The DFT code and UppASD 6.0.2"}, "notes": ["These values belong to the calculated collinear order, which may well not be the real one, and another order would have others.", "The spins are turned slightly, with all the electrons free to relax, and the energy is mapped on E = −Σ J e·e over pairs of unit vectors, so a positive J favours parallel spins.", "The response leaves out the U with which the crystal was relaxed.", "The model leaves out anisotropy, which can hold a collinear order against a small gain.", "The Curie–Weiss temperature is much rougher than an ordering temperature, and can have the wrong sign where couplings compete.", "A coupling's neighbours are the number of such pairs that an atom of its first site has, on average.", "An element's sites are numbered as they come in the structure.", "The remaining notes are on the crystal's structure and ground state.", "r²SCAN+U can choose the wrong magnetic order, or give one to a crystal that really has none."], "caution": "Some of these results are doubtful; see the notes after them.", "structure": {"cell": {"a": 5.971, "c": 14.851}, "sites": [["Cu", "6c", 0, 0, 0.3701], ["Fe", "9d", 0.5, 0, 0.5], ["Pd", "3a", 0, 0, 0], ["O", "6c", 0, 0, 0.2357], ["O", "18h", 0.1524, 0.8476, 0.0862]], "relaxed_in": "r²SCAN+U (U = 3 eV on Cu and 2.5 eV on Fe)", "starting_structure": "a calculated one, made by putting other elements into a structure from the Materials Project or the Crystallography Open Database and relaxing it with the learned potential PET-OMat"}, "values": {"curie_temperature_K": null, "mean_field_temperature_K": null, "curie_weiss_temperature_K": -123, "model_keeps_the_order": false, "magnon_bandwidth_meV": null, "mean_spins_with_what_they_induce_μB": {"Fe": 4.67}, "chief_couplings": [{"pair": "Fe–Fe", "distance_Å": 2.99, "neighbours": 1.33, "J_meV": -8.2}, {"pair": "Fe–Fe", "distance_Å": 2.99, "neighbours": 2.67, "J_meV": -4.9}, {"pair": "Fe–Fe", "distance_Å": 5.17, "neighbours": 2.67, "J_meV": -1.9}, {"pair": "Fe–Fe", "distance_Å": 5.17, "neighbours": 1.33, "J_meV": -0.3}, {"pair": "Fe–Fe", "distance_Å": 5.24, "neighbours": 4, "J_meV": -0.3}, {"pair": "Fe–Fe", "distance_Å": 5.97, "neighbours": 6, "J_meV": {"from": -0.8, "to": 2.0}}, {"pair": "Fe–Fe", "distance_Å": 6.03, "neighbours": 6, "J_meV": {"from": -2.0, "to": 1.3}}, {"pair": "Fe–Fe", "distance_Å": 6.73, "neighbours": 2.67, "J_meV": 1.0}, {"pair": "Fe–Fe", "distance_Å": 6.73, "neighbours": 2.67, "J_meV": 0.5}, {"pair": "Fe–Fe", "distance_Å": 6.73, "neighbours": 2.67, "J_meV": -0.1}]}, "ground_state": {"method": "r²SCAN+U", "program": "dft", "energy_above_hull_meV_per_atom": 101, "magnetic_order": "ferrimagnetic", "kind_of_order_is_decided_in_this_method": false}, "notes_on_the_results": {"notes": ["An oxide or a halide without a gap is often a false metal, whose couplings can be far from the real crystal's.", "In this calculation it is a metal. The moments on Cu (0.15 μB), O1 (0.35 μB) and O2 (0.23 μB) count as induced, and not as spins. Induced moments are by Hirshfeld's partitioning.", "All of one atom's couplings add up to: Fe −31.8 meV. The model fades them out between 12 and 24 Å, and each sum is of the faded ones, though the chief couplings are given whole. Pairs that the crystal's symmetry relates have different couplings in this order, which no Heisenberg model on a rigid lattice would give. One cause may be that the order strains the cell, so that the pairs' lengths differ from those listed by up to 0.05 Å. The couplings are therefore averaged, and then add up to: Fe −31.8 meV.", "Cooled in UppASD, the model ends in a spiral or canted state, 27 meV per spin below this order. In that state the Fe–Fe pairs at 2.99 Å that are parallel in this order have a mean cosine of −0.50, and the Fe–Fe pairs at 6.03 Å that are parallel in this order have a mean cosine of −1.00. That is for the averaged couplings. With those that were calculated, a small turn lowers this order's energy markedly, so a canted state or another order may lie lower.", "In a classical Monte Carlo (UppASD) the cooled state orders at 59 K, against 89 K in mean field. Since that state isn't the collinear order that was calculated, neither of its temperatures is given as a value. Couplings from small turns may not hold so far from the calculated order, so they suggest only that turning some spins would lower it.", "The response is on a k-mesh of 576 points, with a smearing of 0.1 eV.", "A metal's distant couplings converge slowly. In our test on 142 metals of up to 16 atoms, by the force theorem, a k-mesh 1.5 times as fine, with the couplings faded out by 36 Å, changed the mean-field temperature by a median 1%. It changed those stiffnesses and magnon speeds that we would give as values by a median 3%, and one in ten by over 14%, and it reversed the order's stability against small turns in 9 of the metals.", "The remaining notes are on the crystal's structure and ground state.", "The magnetic order is undecided, since the lowest states are too close to rank with confidence.", "In its magnetic order, a distortion strains the crystal by up to 0.8% and shifts atoms by up to 0.02 Å, which is averaged out in the structure that is given.", "The crystal comes out as a metal with its U, which suits insulators: a U favours moments, and an order of charges or orbitals that would open a gap can be missed."]}, "run_times": {"this_property": ["r²SCAN single point (14 atoms, 105 k-points, spin-polarised, light settings): 47 s on 4 vCPUs (Intel Xeon).", "r²SCAN single point with exchange couplings (14 atoms, 576 k-points, spin-polarised): 18 min on 16 vCPUs (Intel Xeon).", "UppASD, classical Heisenberg Monte Carlo temperature scan with the model's ground state (3 spins and 1,710 couplings per cell, supercells of some thousands of spins): 7.4 min on 2 vCPUs (AMD EPYC).", "Together these used 5.2 vCPU-hours."]}}